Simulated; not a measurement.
{"formula": "GaGeO3", "space_group": "P-31m", "property": "point defect", "of": {"defect": "Ga vacancy"}, "method": {"name": "HSE06 supercell at one k-point, with the atoms held where r²SCAN left them after a search in PBEsol, and corrected for its size", "program": "VASP 6.6.1, with our DFT code for the band gap and the permittivities, and pydefect 0.10.1 for the correction", "known_error": "This sort of defect wasn't checked systematically, but donors' levels deeper than 0.1 eV were 0.3 eV from measured ones on average, and anion vacancies' 0.5 eV; it binds localised holes less deeply than our study in r²SCAN, by up to 2 eV in the widest gaps."}, "notes": ["Charges from +3 to −3 were calculated, in a supercell of 80 atoms whose images lie 9.9 Å apart. There, at one mean-value k-point, away from Γ, VASP relaxed 25 defect structures with PBEsol, and then, with r²SCAN, the best at each charge that the defect held. A relaxation stops, often at its first step in the second functional, once it is predicted to gain under 4 meV more in the first or 8 meV in the second, and that gain is counted. One that runs out of steps may have up to 50 meV left. The size correction (after Kumagai and Oba) uses a static permittivity of 8.2 to 11.0 by axis.", "Only the nearest neighbours are listed, so longer bonds may be left out.", "The remaining notes are on the crystal's structure and ground state.", "The gap in r²SCAN is typically 20 to 30% too narrow, by our tests."], "caution": "Some of these results are doubtful; see the notes after them.", "values": {"host_band_gap_eV": 3.93, "stable_charges": null, "transition_levels": [{"charges": "+1/-2", "above_valence_band_eV": null, "below_conduction_band_eV": null}, {"charges": "-2/-3", "above_valence_band_eV": 2.0, "below_conduction_band_eV": 1.93}]}, "structure": {"cell": {"a": 4.956, "c": 5.845}, "sites": [["Ga", "2c", "1/3", "2/3", 0], ["Ge", "2e", 0, 0, 0.2933], ["O", "6k", 0.3378, 0, 0.1868]], "relaxed_in": "r²SCAN", "starting_structure": "a calculated one from the Alexandria database"}, "ground_state": {"method": "r²SCAN", "program": "our DFT code", "energy_above_hull_meV_per_atom": 44, "magnetic_order": "none"}, "notes_on_the_results": {"notes": ["VASP then ran HSE06 on three of the defect's structures and on the perfect cell, with the atoms held. Those are the states that were stable in r²SCAN or might become so, and the hybrid hasn't tested any other charge. The valence-band top is the perfect cell's highest level, moved by r²SCAN's step from its k-point to the true top, and the gap of 3.9 eV is HSE06's by our DFT code.", "As the Fermi level rises through the gap, the defect's charge seems to go from +1 to −2, then −3. (+1/−2) isn't settled: at a charge of 0, a further hole may well be held like the one before it, but this method can't show by how much. The charge of +1 may not be stable at all, since the state at a charge of −1 may lie lower. (−2/−3) lies 2.00 eV above the valence-band top and 1.93 eV below the conduction-band bottom.", "Counting from the valence-band top, the study from r²SCAN's energies, in the same gap, has (+1/−2) unsettled at 0.58 eV; (−2/−3) at 2.51 eV. That study's energy at a charge of −2 isn't plain r²SCAN's, whose self-interaction tends to spread a carrier. The trapped hole's energy is taken from its orbital, as calculated in the same structure without that carrier. Not all of that study's levels are settled.", "At a charge of +1, one O atom nearby moves 1.8 Å, into the empty site, and then has 2 O at 1.43 to 1.52 Å, and 5 atoms have between them formed 2 O–O bonds of 1.43 to 1.52 Å and 1 Ge–O bond of 2.04 Å. At a charge of −2, with one unpaired electron and 91% of the atoms' spin on two O, its 6 nearest O (at first 1.97 Å away) move by up to 0.3 Å outwards and 0.1 Å inwards. At a charge of −3, its 6 nearest O (at first 1.97 Å away) move about 0.15 Å outwards.", "At a charge of +1, HSE06 leaves a force of 1.4 eV/Å, net of any in the perfect cell, on an atom, so that state might gain up to some tenths of an eV by relaxing. With self-interaction taken out, the study in r²SCAN traps a hole 2.51 eV from the valence-band top, at a charge of −2. Methods can differ by half an eV or more on such a carrier, even on one structure.", "These further numbers aren't settled. By HSE06's own states, at +1, −2 and −3, (+1/−2) lies 0.91 eV above the valence-band top.", "The study in r²SCAN has these doubts, which the hybrid hasn't tested. Two or more of the vacancy's holes can bond the anions around it in many ways, and the search began from few of those. In our tests on cations' vacancies a wider one lowered some states by over 1 eV, and changed the stable charges of 25 of 38, mostly by adding a positive one low in the gap. So at the charges that hold that many holes the energy may be too high, and a stable charge or a level may be missing or wrong.", "HSE06 often makes so wide a gap too narrow, by a few tenths of an eV or, in the widest, by over 2 eV, so levels may lie further from one edge or both than is given, and one just inside the true gap may be missed."]}, "run_times": {"this_property": ["Our DFT code, r²SCAN single point (10 atoms, 81 k-points): 6 s on 4 vCPUs (Intel Xeon Platinum 8259CL).", "Our DFT code, HSE06 single point with band energies (10 atoms, 81 k-points, bands at 2 k-points): 30 s on 16 vCPUs (AMD EPYC).", "Our DFT code, r²SCAN single point with band energies (10 atoms, 180 k-points, bands at 4 k-points): 7 s on 4 vCPUs (AMD EPYC).", "Our DFT code, r²SCAN DFPT Γ-point phonons, permittivity and Born charges with their ground state (10 atoms, 81 k-points, further k-points of its own for the field's response): 43 s on 4 vCPUs (AMD EPYC 9R45).", "pydefect, finite-size charge corrections, 45 runs: 2 to 5 s each on 4 vCPUs, summing to 2.0 min.", "Its runs, timed or not, include those on the perfect crystal, and the semilocal search for the defect's structures."]}}